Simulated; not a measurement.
{"formula": "AgGeSbO5", "space_group": "C2/c", "property": "dielectric response", "method": {"name": "r²SCAN perturbation theory, at 0 K", "program": "dft", "known_error": "In our tests against measurements, in r²SCAN, electronic permittivities under 5, in transition metals' compounds, were typically 10% off (4 crystals), and static ones under 20 were 4% off (85, mostly measured at room temperature)."}, "notes": ["In our tests on crystals that have gaps under 1.5 eV and no Pb or Bi, the electronic permittivity was up to 40% off.", "The indices and the reflectance, at normal incidence, hold well below the gap and above the vibrations, and the polarisability is by Clausius and Mossotti's relation. A single permittivity is a mean over directions, and the single index and the reflectance follow from the mean electronic permittivity. The principal indices are listed lowest first, and the birefringence is their spread.", "Tensors have x along a and y in the plane of a and b, and a Born tensor is that of the atom at its site's listed position, with a row for each direction of the field. An element's sites are numbered in the structure's order.", "The listed frequencies are harmonic, at Γ and transverse, with each degenerate set given once. Stability away from Γ wasn't calculated.", "The values leave out spin–orbit coupling.", "The remaining notes are on the crystal's structure and ground state.", "r²SCAN puts Cu's and Ag's filled d levels too high, so such a compound's gap is typically 0.8 to 1.5 eV too narrow, and can close."], "caution": "Some of these results are doubtful; see the notes after them.", "structure": {"cell": {"a": 6.84, "b": 8.999, "c": 7.301, "beta": 115.1}, "sites": [["Ag", "4e", 0, 0.3361, 0.25], ["Ge", "4e", 0, 0.6876, 0.25], ["Sb", "4a", 0, 0, 0], ["O", "4e", 0, 0.0754, 0.25], ["O", "8f", 0.1061, 0.2003, 0.6164], ["O", "8f", 0.1964, 0.4319, 0.9195]], "relaxed_in": "r²SCAN", "starting_structure": "a calculated one from the Alexandria database"}, "values": {"static_permittivity": 10.3, "electronic_permittivity": 3.96, "ionic_permittivity": 6.33, "refractive_index": 1.99, "principal_refractive_indices": [1.952, 2.004, 2.01], "birefringence": 0.059, "reflectance_below_the_gap": 0.109, "electronic_polarisability_Å3_per_formula_unit": 12.1, "static_permittivity_tensor": [[9.74, 0, -0.34], [0, 9.15, 0], [-0.34, 0, 12.0]], "electronic_permittivity_tensor": [[3.95, 0, 0.1], [0, 4.04, 0], [0.1, 0, 3.87]], "born_charges_e": [{"site": "Ag", "mean": 1.33, "tensor": [[1.35, 0, 0.17], [0, 1.48, 0], [0.18, 0, 1.17]]}, {"site": "Ge", "mean": 3.56, "tensor": [[3.38, 0, 0.54], [0, 3.93, 0], [-0.35, 0, 3.37]]}, {"site": "Sb", "mean": 5.05, "tensor": [[4.98, 0.35, -0.35], [0.46, 4.85, -0.19], [0.46, 0.28, 5.33]]}, {"site": "O1", "mean": -1.96, "tensor": [[-1.56, 0, 0.76], [0, -1.58, 0], [0.62, 0, -2.73]]}, {"site": "O2", "mean": -1.96, "tensor": [[-1.68, 0.27, 0.22], [0.27, -2.4, -0.6], [0.25, -0.53, -1.82]]}, {"site": "O3", "mean": -2.03, "tensor": [[-2.39, -0.63, -0.78], [-0.56, -1.95, -0.34], [-0.71, -0.35, -1.75]]}], "infrared_active_frequencies_cm-1": [46, 114, 133, 137, 166, 193, 217, 238, 247, 262, 267, 290, 295, 351, 397, 422, 447, 491, 496, 728, 748, 754, 788, 841], "permittivity_that_each_adds": [1.07, 0.03, 0.01, 0.19, 0.03, 0.08, 0.69, 0.65, 0.66, 0.05, 0.07, 0.76, 0.14, 0.19, 0.22, 0.02, 0.34, 0.26, 0.0, 0.28, 0.28, 0.27, 0.04, 0.0], "other_optical_frequencies_cm-1": [40, 66, 107, 110, 152, 178, 208, 239, 273, 294, 316, 388, 404, 421, 490, 494, 671, 715, 728, 847, 864], "highest_polar_longitudinal_frequency_cm-1": 855}, "ground_state": {"method": "r²SCAN", "program": "dft", "energy_above_hull_meV_per_atom": 17, "magnetic_order": "none"}, "notes_on_the_results": {"notes": ["The k-mesh may be coarse for the vibrations. It wasn't refined further, since a small error in their forces would change the static permittivity by under 4%.", "The least direct gap is only 0.95 eV in r²SCAN, whose gaps are usually too narrow, so the electronic permittivity and the figures that grow with it may be too large. In our tests r²SCAN's ε∞ was 7% above measurement in GaAs, but 29% in Cu₂O, whose band edge has d states.", "Of the 6.33 that the ions add to the mean permittivity, 1.07 comes from the vibration at 46 cm⁻¹ (kinetic energy 71% Ag and 16% Sb), 0.76 from that at 290 cm⁻¹ (54% O and 36% Sb) and 0.69 from that at 217 cm⁻¹ (52% O, 31% Sb and 17% Ge). The polar vibrations' mean frequency, weighted by what each adds and taken over inverse squares, is 104 cm⁻¹.", "The lowest optical vibration's kinetic energy is 97% Ag, and the highest one's 94% O.", "The structure's symmetry forbids piezoelectricity."]}, "run_times": {"this_property": ["r²SCAN DFPT Γ-point phonons, permittivity and Born charges with their ground state (16 atoms, 120 k-points, further k-points of its own for the field's response): 1.9 min on 16 vCPUs (AMD EPYC)."]}}